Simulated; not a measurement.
{"formula": "HfNbZn4", "space_group": "F-43m", "property": "electric field gradients and quadrupole couplings", "method": {"name": "r²SCAN", "program": "dft", "known_error": "In our tests on 74 crystals, none a known magnet or with a U, 83 quadrupole couplings lay typically 10% from the measured ones, but small ones can be far off, and in four salts with nearly degenerate d orbitals Fe's Mössbauer splittings were mostly 1.6 to 3 times too large."}, "notes": ["The gradients are for atoms at rest. Vzz is the tensor's principal value of largest size. A coupling is the size of eQVzz/h, for the isotope's tabulated quadrupole moment Q (Stone, IAEA, INDC(NDS)-0833, 2021).", "Spin–orbit coupling is left out, which can move the gradients at and beside Hf. In our tests it moved some heavy elements' by next to nothing, and Bi's in Bi₂Se₃ by over half.", "The remaining notes are on the crystal's structure and ground state.", "r²SCAN can give a metal moments that are too large, or that the real one lacks, and can choose the wrong order."], "caution": "Some of these results are doubtful; see the notes after them.", "structure": {"cell": {"a": 7.184}, "sites": [["Hf", "4a", 0, 0, 0], ["Nb", "4c", 0.25, 0.25, 0.25], ["Zn", "16e", 0.6246, 0.6246, 0.6246]], "relaxed_in": "r²SCAN", "starting_structure": "a calculated one from the Alexandria database"}, "values": {"sites": {"Hf": {"Vzz_1e21_V_per_m2": -5.25, "asymmetry": 0.0, "isotope": "177Hf", "quadrupole_coupling_size_MHz": 428, "highest_NQR_line_MHz": 91.7}, "Nb": {"Vzz_1e21_V_per_m2": -2.79, "asymmetry": 0.0, "isotope": "93Nb", "quadrupole_coupling_size_MHz": 21.6, "highest_NQR_line_MHz": 3.6}, "Zn": {"Vzz_1e21_V_per_m2": 4.76, "asymmetry": 0.0, "Vzz_axis": "along ⟨111⟩", "isotope": "67Zn", "quadrupole_coupling_size_MHz": 14.0, "highest_NQR_line_MHz": 4.21}}}, "ground_state": {"method": "r²SCAN", "program": "dft", "energy_above_hull_meV_per_atom": 13, "magnetic_order": "antiferromagnetic"}, "notes_on_the_results": {"notes": ["Among the atoms of Zn, Vzz lies along 4 different directions.", "At Hf and Nb, a coarser mesh of k-points may change the gradient by up to a quarter, or by 0.04 × 10²¹ V/m² where it is small.", "The gradients are those of the magnetic state, whose order, uneven filling of the orbitals or slight distortion can give a site a gradient or an asymmetry that the structure's symmetry forbids. Where it makes a site's atoms differ, the largest is given. Vzz runs from +3.86 to +4.76 at Zn. An NQR line leaves out the hyperfine field of that order, which would split it.", "The remaining notes are on the crystal's structure and ground state.", "In its magnetic order, a distortion strains the crystal by up to 0.9% and shifts atoms by up to 0.02 Å, which is averaged out in the structure that is given."]}, "run_times": {"this_property": ["r²SCAN single point with electric field gradients, 2 runs (12 atoms, spin-polarised): 32 s (500 k-points) and 48 s (1,323 k-points) on 16 vCPUs (AMD EPYC)."]}}